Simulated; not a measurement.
{"formula": "PbMgFe2O6", "space_group": "R3", "property": "Bader charges", "method": {"name": "r²SCAN+U (U = 2.5 eV on Fe), with Bader's analysis of the density", "program": "our DFT code", "known_error": "In our tests on over 100 crystals, our DFT code's and VASP's mean charges of an element differed by 0.01 e in the median, and by about 0.3 e at most, in perchlorates, where our DFT code's match a calculation with all the electrons."}, "notes": ["Sites are numbered by element in the order of the structure's list, and are given only where an element's atoms differ by 0.05 e or more.", "A Bader charge is not an oxidation state: in a salt it's usually smaller, and in an alloy it also counts how the atoms share the space.", "Our own script averages the atoms' charges, and gives any maximum of the density on a bond between two like atoms of a non-metal or metalloid to those atoms.", "The values leave out spin–orbit coupling.", "The remaining notes are on the crystal's structure and ground state.", "In our tests on oxides, the gap in r²SCAN with a U missed measured ones by 0.5 eV on average, and was about as often too wide as too narrow.", "r²SCAN+U can choose the wrong magnetic order, or give one to a crystal that really has none."], "structure": {"cell": {"a": 5.244, "c": 13.992}, "sites": [["Pb", "3a", 0, 0, 0], ["Mg", "3a", 0, 0, 0.4943], ["Fe", "3a", 0, 0, 0.2802], ["Fe", "3a", 0, 0, 0.7882], ["O", "9b", 0.019, 0.6455, 0.552], ["O", "9b", 0.0236, 0.3891, 0.0544]], "relaxed_in": "r²SCAN+U (U = 2.5 eV on Fe)", "starting_structure": "a calculated one from the Alexandria database"}, "values": {"mean_charges_e": {"Pb": 2.11, "Mg": 1.76, "Fe": 1.91, "O": -1.28}, "charges_of_unlike_sites_e": {"O1": -1.31, "O2": -1.25}, "mean_basin_volumes_Å3": {"Pb": 13.8, "Mg": 4.8, "Fe": 7.8, "O": 12.8}}, "ground_state": {"method": "r²SCAN+U", "program": "our DFT code", "energy_above_hull_meV_per_atom": 35, "magnetic_order": "ferrimagnetic"}, "notes_on_the_results": {"notes": ["The remaining notes are on the crystal's structure and ground state.", "Its opposed Fe moments are equal, as in an antiferromagnet, and it counts as ferrimagnetic only because no symmetry relates their sites."]}, "run_times": {"this_property": ["Our DFT code, r²SCAN+U single point with Bader charges (10 atoms, 7×7×7 k-mesh, spin-polarised): 42 s on 4 vCPUs (AMD EPYC)."]}}